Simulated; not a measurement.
{"formula": "CaTe2O5", "space_group": "Pbcn", "property": "spin–orbit splittings at the band edges", "method": {"name": "r²SCAN with spin–orbit coupling", "program": "dft", "known_error": "In our tests on 11 semiconductors with no atom heavier than tellurium, r²SCAN's split-off energies were typically 5% under the measured ones (in Carrier and Wei, arXiv:cond-mat/0403409), while its gaps are usually too narrow, and its spin splittings have had only one test against measurement (Sakano et al., arXiv:1205.3005)."}, "notes": ["The bands, and so the gap, were made self-consistent with spin–orbit coupling, with no atom moved.", "The crystal has an inversion, which with time reversal keeps every level twofold, so no band's spins are split.", "The remaining notes are on the crystal's structure and ground state.", "The gap in r²SCAN is typically 20 to 30% too narrow, by our tests."], "values": {"r²SCAN_gap_without_the_coupling_eV": 3.19, "r²SCAN_gap_with_the_coupling_eV": 3.16, "valence_top_at": "Γ", "conduction_bottom_at": "Γ", "valence_spin_splitting_meV": 0, "valence_spin_splitting_coefficient_α_eV_Å": 0, "conduction_spin_splitting_meV": 0, "conduction_spin_splitting_coefficient_α_eV_Å": 0}, "structure": {"cell": {"a": 7.443, "b": 11.475, "c": 6.545}, "sites": [["Ca", "4c", 0, 0.057, 0.25], ["Te", "8d", 0.1276, 0.3415, 0.0295], ["O", "4c", 0, 0.4262, 0.25], ["O", "8d", 0.1654, 0.0699, 0.5503], ["O", "8d", 0.1962, 0.2145, 0.1856]], "relaxed_in": "r²SCAN", "starting_structure": "a calculated one from the Alexandria database"}, "ground_state": {"method": "r²SCAN", "program": "dft", "energy_above_hull_meV_per_atom": 28, "magnetic_order": "none"}, "notes_on_the_results": {"notes": ["Without the coupling, neither edge is a threefold level that lies clear of the other bands, so no split-off energy is given.", "The remaining notes are on the crystal's structure and ground state.", "The crystal lies 28 meV per atom above another structure of this formula, a measured one (COD 2016767) in space group P2_1/c."]}, "run_times": {"this_property": ["r²SCAN+SOC single point with band energies (32 atoms, 18 k-points, with a search for the band edges over many further k-points): 51 s on 16 vCPUs (Intel Xeon)."]}}